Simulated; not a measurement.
{"material": "amorphous SiO₂/largely crystalline HfO₂ with an oxide layer of 75% Sc and 25% Ba", "family": "dipole layers between amorphous silica and largely crystalline hafnia", "design": {"dopant": "Ba", "codopant": "Sc", "share": 75}, "added_cations_1e14_per_cm2": {"Ba": 1.81, "Sc": 5.44}, "method": "Learned potentials made this structure. NEP89 quenched the two films, and PET-MAD relaxed them, and then, with every mass set to 25 u, melted the middle of the stack at 5000 K, held it at 3200 K for 4.5 ps, cooled it to 1400 K in 9 ps and then to 100 K, and relaxed it. r²SCAN at 500 eV (PAW, Γ point, dipole correction) then relaxed it for up to 12 steps, towards 0.12 eV/Å. Atoms tagged 0 stayed where the potentials put them, and those tagged 2 moved as one body. The undoped stacks' and crystalline oxides' values were calculated beforehand in the DFT code, with the same PAW files. A threshold shift is the vacuum step of a blank, which is the same stack with a layer of HfO₂, less this stack's.", "check_against_measurements": "This method missed its check: for six elements, differences between mean shifts were 0.32 V off, where 0.25 was allowed and predicting no change gives 0.44. That supports a large change's direction, and not its size. The other quantities are unchecked. No measured shift was compared for Ba. Measured with Sc alone, in other stacks: −0.05 V for a whole film of its oxide, with fixed charge taken out (Adachi et al., ECS Transactions 11(4), 157, 2007).", "limits": "There is no silicon channel, gate metal or fixed charge, and the layer was put at the interface by hand. The potentials have no explicit long-range electrostatics. PET-MAD's energies favour large dipoles more than r²SCAN's do, so it probably exaggerates differences between layers. The slab's free faces can set its gap. The melt's height is fixed by an assumed volume for each oxide, which the added thickness mostly repeats.", "note": "This is one small glass. Its step scatters from glass to glass by 0.6 to 1.2 V, depending on the layer, so only the mean of many is a prediction. A state's shares are as the DFT code divides it among the atoms, and another division would give other shares.", "zero_of_the_shifts": "The blank only adds HfO₂ to HfO₂, which should shift nothing, yet its vacuum step lies 0.26 ± 0.05 V from that of the stack with no layer, for an unknown cause. So the zero of these shifts is unsure by about that much, and those from the blank were mostly more negative than the measured ones.", "threshold_shift_of_all_cells_V": {"mean": -0.555, "standard_error": 0.081, "cells": 128, "mean_from_the_stack_with_no_layer": -0.291}, "r2SCAN": {"vacuum_step_hafnia_less_silica_eV": -0.841, "slab_gap_eV": 4.229, "highest_filled_state_shares": {"O": 0.93, "Si": 0.0, "Hf": 0.05, "Sc": 0.02, "Ba": 0.0}, "lowest_empty_state_shares": {"O": 0.42, "Si": 0.0, "Hf": 0.55, "Sc": 0.03, "Ba": 0.0}, "threshold_shift_V": -1.0, "largest_force_left_eV_per_angstrom": 0.056, "dopants": {"Ba": {"effective_coordination_number": 5.39, "oxygen_bond_angstrom": 2.747, "share_of_its_oxygens_on_Si": 0.67, "share_of_its_oxygens_on_Hf": 0.58}, "Sc": {"effective_coordination_number": 5.16, "oxygen_bond_angstrom": 2.08, "share_of_its_oxygens_on_Si": 0.29, "share_of_its_oxygens_on_Hf": 0.75}}, "Si_O_Si_bridges": 42, "oxygens_on_one_Si": 12, "O_O_bonds": 0}, "structure_from_the_learned_potentials": {"cell_angstrom": [10.5, 10.5, 29.0], "elements": "O Si O Si O O Si Si O Si O Si O O O O Si O O O O Si Si O O O Si O O O O O Si O O O O Si O O O O Si O O Si Si Si O O O Si O O Si O O O O O O Si Si O O O O O Si Si Si Si O Hf O O Hf O O O Hf Hf O O O Hf O Hf O Hf O O Hf O O O O Hf O O O O O Hf Hf O O Hf Hf O O Hf Hf O Hf O O Hf O O O O O O O O Hf O Hf O Hf O O O O O O Hf O O O Hf Hf Hf Sc O O O O Ba O O O O O Sc O Sc O Sc Sc Ba Sc", "tags": "0011100001111100010101111001100101010111011010111111001101100000000000111122222221121211112122221211111121212222222221211112222111221212111121111111111111111111111", "positions_angstrom": [[10.264, 2.8, 5.493], [2.263, 7.018, 7.038], [2.852, 4.535, 13.208], [9.084, 6.192, 12.244], [3.608, 8.564, 10.575], [3.798, 2.827, 8.283], [10.419, 5.594, 7.533], [8.931, 3.667, 6.002], [3.517, 6.931, 6.035], [4.427, 8.865, 14.778], [4.705, 1.449, 10.117], [3.551, 2.513, 9.818], [6.682, 3.489, 10.739], [7.669, 5.27, 12.345], [2.628, 7.058, 8.618], [5.298, 7.05, 7.858], [6.586, 6.3, 8.451], [0.498, 0.166, 11.146], [7.691, 7.498, 8.516], [8.981, 6.807, 10.753], [1.378, 5.684, 6.854], [1.699, 1.188, 11.666], [9.696, 2.439, 15.914], [9.169, 2.637, 10.04], [9.506, 4.785, 18.302], [4.754, 1.205, 6.341], [3.985, 2.627, 6.678], [9.076, 7.296, 13.448], [1.316, 2.119, 12.907], [5.816, 10.239, 8.312], [1.142, 0.468, 6.124], [9.47, 3.497, 14.638], [9.658, 3.0, 8.563], [5.604, 9.905, 11.124], [2.437, 2.69, 6.13], [2.129, 1.923, 10.273], [10.167, 6.987, 8.31], [6.436, 4.987, 11.288], [3.693, 3.869, 10.652], [10.295, 5.163, 12.398], [7.506, 3.908, 5.216], [1.088, 8.172, 10.498], [5.852, 0.361, 9.825], [3.308, 9.922, 7.434], [8.036, 2.121, 12.446], [5.055, 7.336, 6.271], [0.408, 9.56, 9.963], [9.067, 7.594, 9.347], [6.322, 5.907, 9.988], [7.296, 1.001, 10.076], [9.36, 9.148, 9.699], [3.516, 4.977, 11.792], [1.452, 8.335, 6.53], [1.031, 9.946, 8.53], [2.509, 7.467, 10.174], [3.0, 0.221, 12.056], [5.306, 8.948, 6.048], [2.709, 6.206, 11.156], [5.095, 5.242, 12.188], [5.923, 6.235, 5.406], [10.247, 4.506, 8.716], [1.723, 9.815, 7.108], [6.281, 4.722, 5.977], [6.855, 5.044, 7.466], [4.933, 3.802, 6.049], [8.547, 2.899, 7.385], [9.44, 5.187, 6.312], [0.447, 2.175, 7.978], [0.943, 2.064, 6.409], [4.836, 10.209, 7.006], [4.118, 9.564, 11.734], [7.817, 2.308, 10.876], [0.553, 7.536, 19.642], [0.847, 9.04, 18.295], [0.693, 6.225, 23.721], [0.688, 8.666, 23.782], [9.443, 2.278, 23.36], [2.439, 6.274, 21.762], [4.188, 6.224, 23.719], [2.44, 1.026, 21.778], [2.439, 7.52, 23.351], [0.896, 3.841, 18.403], [6.769, 1.837, 14.872], [9.439, 8.999, 21.969], [4.649, 10.394, 15.364], [5.942, 2.278, 23.36], [4.179, 0.344, 20.018], [2.598, 6.587, 19.634], [8.457, 2.67, 16.943], [6.173, 6.359, 16.188], [5.936, 6.278, 21.761], [4.109, 5.673, 16.133], [0.692, 4.861, 22.244], [2.44, 3.744, 21.963], [7.691, 8.667, 23.784], [0.69, 3.423, 23.779], [7.62, 10.237, 20.103], [9.44, 7.522, 23.352], [7.871, 2.29, 19.664], [9.826, 0.958, 15.317], [8.01, 7.558, 19.326], [6.173, 4.654, 14.784], [5.708, 2.6, 18.148], [9.481, 6.249, 19.725], [4.19, 10.113, 22.26], [0.727, 10.271, 20.152], [9.443, 6.274, 21.765], [7.626, 3.787, 18.398], [7.691, 10.114, 22.262], [5.942, 3.749, 21.965], [7.691, 0.981, 23.737], [2.441, 2.276, 23.36], [0.69, 10.113, 22.261], [9.444, 3.744, 21.961], [7.694, 4.861, 22.242], [0.694, 0.979, 23.737], [4.188, 8.665, 23.78], [9.366, 0.888, 19.701], [4.191, 0.979, 23.736], [2.762, 2.854, 18.753], [4.235, 5.086, 19.892], [9.472, 10.016, 18.197], [0.361, 2.223, 19.446], [5.941, 9.003, 21.973], [7.694, 3.423, 23.775], [5.941, 1.03, 21.778], [5.939, 7.521, 23.351], [2.971, 8.369, 15.242], [7.627, 9.039, 17.909], [6.068, 5.138, 17.968], [4.19, 4.86, 22.244], [2.439, 8.999, 21.969], [7.632, 5.09, 20.113], [9.441, 1.025, 21.779], [4.295, 7.595, 19.999], [7.688, 6.226, 23.715], [1.994, 0.139, 17.875], [2.363, 1.088, 19.59], [0.797, 5.039, 20.15], [6.05, 7.672, 17.783], [4.19, 3.422, 23.776], [9.526, 7.008, 15.444], [5.576, 1.42, 16.342], [5.904, 6.57, 19.579], [2.222, 6.861, 16.342], [4.432, 8.912, 13.143], [0.629, 2.943, 16.546], [2.284, 5.309, 17.948], [4.051, 2.774, 15.996], [8.119, 10.23, 13.862], [5.682, 7.902, 15.049], [8.279, 8.575, 16.086], [6.401, 0.124, 17.704], [0.749, 5.808, 15.125], [8.127, 5.864, 16.128], [4.16, 4.105, 18.004], [0.381, 7.985, 16.608], [6.067, 1.034, 19.626], [2.532, 7.886, 18.066], [4.268, 4.308, 14.749], [0.744, 4.23, 13.763], [1.947, 0.651, 15.31], [7.592, 3.436, 13.992]]}, "structure_after_r2SCAN": {"cell_angstrom": [10.5, 10.5, 29.0], "elements": "O Si O Si O O Si Si O Si O Si O O O O Si O O O O Si Si O O O Si O O O O O Si O O O O Si O O O O Si O O Si Si Si O O O Si O O Si O O O O O O Si Si O O O O O Si Si Si Si O Hf O O Hf O O O Hf Hf O O O Hf O Hf O Hf O O Hf O O O O Hf O O O O O Hf Hf O O Hf Hf O O Hf Hf O Hf O O Hf O O O O O O O O Hf O Hf O Hf O O O O O O Hf O O O Hf Hf Hf Sc O O O O Ba O O O O O Sc O Sc O Sc Sc Ba Sc", "tags": "0011100001111100010101111001100101010111011010111111001101100000000000111122222221121211112122221211111121212222222221211112222111221212111121111111111111111111111", "positions_angstrom": [[10.264, 2.8, 5.493], [2.263, 7.018, 7.038], [2.976, 4.242, 13.083], [9.254, 5.893, 12.078], [3.798, 8.424, 10.399], [3.798, 2.827, 8.283], [10.419, 5.594, 7.533], [8.931, 3.667, 6.002], [3.517, 6.931, 6.035], [4.596, 8.009, 14.506], [4.855, 1.45, 10.151], [3.672, 2.47, 9.82], [6.771, 3.414, 10.748], [7.747, 5.276, 12.271], [2.628, 7.058, 8.618], [5.298, 7.05, 7.858], [6.586, 6.3, 8.451], [0.654, 0.049, 11.174], [7.691, 7.498, 8.516], [9.101, 6.7, 10.688], [1.378, 5.684, 6.854], [1.966, 0.908, 11.657], [9.993, 1.601, 15.532], [9.237, 2.61, 10.051], [9.781, 3.825, 17.963], [4.754, 1.205, 6.341], [3.985, 2.627, 6.678], [9.487, 6.928, 13.324], [1.71, 1.767, 12.971], [5.816, 10.239, 8.312], [1.142, 0.468, 6.124], [9.87, 2.68, 14.304], [9.658, 3.0, 8.563], [5.775, 9.809, 11.069], [2.437, 2.69, 6.13], [2.323, 1.752, 10.319], [10.167, 6.987, 8.31], [6.523, 4.918, 11.283], [3.761, 3.873, 10.555], [10.346, 4.737, 12.123], [7.506, 3.908, 5.216], [1.203, 8.132, 10.518], [5.958, 0.334, 9.812], [3.308, 9.922, 7.434], [8.07, 1.86, 12.408], [5.055, 7.336, 6.271], [0.479, 9.483, 9.969], [9.074, 7.564, 9.344], [6.367, 5.832, 9.964], [7.411, 0.958, 9.969], [9.415, 9.092, 9.77], [3.624, 4.913, 11.765], [1.452, 8.335, 6.53], [1.031, 9.946, 8.53], [2.594, 7.391, 10.176], [3.214, -0.115, 12.049], [5.306, 8.948, 6.048], [2.774, 6.159, 11.198], [5.176, 5.208, 12.146], [5.923, 6.235, 5.406], [10.247, 4.506, 8.716], [1.723, 9.815, 7.108], [6.281, 4.722, 5.977], [6.855, 5.044, 7.466], [4.933, 3.802, 6.049], [8.547, 2.899, 7.385], [9.44, 5.187, 6.312], [0.447, 2.175, 7.978], [0.943, 2.064, 6.409], [4.836, 10.209, 7.006], [4.346, 9.275, 11.64], [7.888, 2.22, 10.876], [0.832, 6.507, 19.353], [1.135, 8.06, 18.04], [0.989, 5.159, 23.424], [0.984, 7.6, 23.486], [9.738, 1.212, 23.063], [2.734, 5.208, 21.465], [4.484, 5.157, 23.422], [2.735, -0.04, 21.481], [2.734, 6.454, 23.054], [1.19, 2.83, 18.154], [6.858, 0.915, 14.703], [9.735, 7.933, 21.672], [4.741, 9.457, 15.262], [6.237, 1.212, 23.063], [4.478, -0.653, 19.708], [2.877, 5.584, 19.343], [8.607, 1.971, 16.355], [6.368, 5.484, 15.843], [6.232, 5.212, 21.464], [4.324, 4.792, 15.904], [0.988, 3.795, 21.947], [2.735, 2.678, 21.666], [7.986, 7.6, 23.487], [0.986, 2.357, 23.482], [7.902, 9.217, 19.802], [9.735, 6.456, 23.056], [8.229, 1.251, 19.204], [10.015, 0.104, 14.964], [8.262, 6.521, 19.083], [6.182, 3.803, 14.424], [5.963, 1.655, 17.912], [9.764, 5.236, 19.436], [4.486, 9.047, 21.963], [1.036, 9.237, 19.866], [9.738, 5.208, 21.468], [7.897, 2.829, 18.064], [7.987, 9.048, 21.966], [6.237, 2.683, 21.668], [7.987, -0.085, 23.44], [2.736, 1.21, 23.064], [0.986, 9.047, 21.964], [9.739, 2.678, 21.664], [7.989, 3.794, 21.945], [0.989, -0.087, 23.44], [4.484, 7.599, 23.484], [9.686, -0.134, 19.419], [4.487, -0.087, 23.439], [3.052, 1.864, 18.482], [4.534, 4.071, 19.586], [9.745, 9.018, 17.92], [0.673, 1.206, 19.206], [6.237, 7.937, 21.676], [7.989, 2.357, 23.478], [6.236, -0.036, 21.481], [6.235, 6.455, 23.054], [3.154, 7.404, 14.845], [7.843, 8.081, 17.747], [6.371, 4.176, 17.602], [4.485, 3.794, 21.947], [2.735, 7.933, 21.672], [7.916, 4.03, 19.807], [9.736, -0.041, 21.482], [4.575, 6.568, 19.719], [7.984, 5.16, 23.418], [2.281, -0.841, 17.592], [2.66, 0.09, 19.306], [1.048, 4.003, 19.87], [6.296, 6.699, 17.523], [4.485, 2.356, 23.48], [9.736, 6.188, 15.192], [5.696, 0.477, 16.147], [6.18, 5.544, 19.286], [2.446, 5.936, 16.047], [4.684, 8.391, 12.911], [0.852, 1.921, 16.356], [2.536, 4.321, 17.673], [4.223, 1.898, 15.796], [8.205, 9.412, 13.644], [5.86, 7.045, 14.723], [8.433, 7.584, 15.922], [6.646, -0.828, 17.445], [0.924, 4.978, 14.928], [8.28, 4.86, 15.466], [4.42, 3.146, 17.694], [0.617, 7.091, 16.364], [6.355, 0.064, 19.335], [2.81, 6.907, 17.788], [4.313, 3.431, 14.498], [0.884, 3.675, 13.392], [2.131, -0.221, 15.072], [7.803, 2.687, 14.239]]}, "run_times": ["melt and quench of 2 cells with the learned potential PET-MAD, 64 runs (163 atoms): 2,089 to 5,390 s each on 4 vCPUs (AMD EPYC, Intel Xeon).", "r²SCAN relaxation, 128 runs (163 atoms): 116 to 1,160 s each on 16 vCPUs (AMD EPYC, Intel Xeon).", "HSE06 single point, 4 runs (163 atoms): 442 to 1,558 s each on 16 vCPUs (AMD EPYC, Intel Xeon)."]}